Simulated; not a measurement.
{"formula": "YTe", "space_group": "Fm-3m", "property": "relaxed structure and formation energy", "method": {"name": "r²SCAN+rVV10", "program": "dft", "known_error": "On compounds with a large volume per atom in our tests, it missed measured formation enthalpies by 0.06 eV per atom and volumes by 1.7% on average. Its competing phases and elements may have used one too. Put on one zero, their energies agreed within 0.13 meV per atom in nine of ten, but about one magnetic run in fifty ended in another state."}, "notes": ["A learned potential took the relaxation's first steps, and DFT finished it. No distortion of lower symmetry was looked for, except any that an order of spins or orbitals brings, so the crystal may be unstable against one.", "The values with spin–orbit coupling rest on a further run, with no atom moved. All the others leave it out.", "The hull is built from a list of measured and predicted phases of these elements, in the same method. Most of those were relaxed by a learned potential and then loosely by DFT, which in a few left the potential's cell as it was.", "In our tests the cohesive energies of 22 transition metals missed by 0.4 eV per atom on average, and a compound carries its elements' errors in proportion.", "The states at the Fermi level are averaged over about 0.1 eV.", "The formation energy is relative to hcp Y (ferromagnetic in r²SCAN+rVV10, unlike the real metal; the moments lower that metal by about 40 meV per Y atom) and trigonal Te.", "A real form can lie above another if it is made at high pressure or temperature. DFT can also misrank two forms, as r²SCAN puts rutile above anatase, and hcp Co above bcc."], "structure": {"cell": {"a": 6.138}, "sites": [["Y", "4a", 0, 0, 0], ["Te", "4b", 0.5, 0.5, 0.5]], "relaxed_in": "r²SCAN+rVV10", "before_relaxation": {"source": "a measured one from the Crystallography Open Database", "space_group": "Fm-3m", "cell": {"a": 6.095}, "sites": [["Y", "4a", 0, 0, 0], ["Te", "4b", 0.5, 0.5, 0.5]]}}, "values": {"formation_energy_eV_per_atom": -1.543, "energy_above_hull_meV_per_atom": 35, "cohesive_energy_eV_per_atom": 4.97, "band_gap_eV": 0.0, "states_at_fermi_level_per_eV_per_atom": 0.56, "unenhanced_sommerfeld_coefficient_mJ_per_K2_per_mol_of_atoms": 1.32, "density_g_per_cm3": 6.22, "volume_Å3_per_atom": 28.91, "magnetic_order": "none", "formation_energy_with_spin_orbit_eV_per_atom": -1.534, "band_gap_with_spin_orbit_eV": 0.0, "states_at_fermi_level_with_spin_orbit_per_eV_per_atom": 0.56, "dimensions_of_bonding": 3, "is_polar": false, "nearest_neighbours_Å": {"Y–Te": 3.07}, "neighbours": {"Y": "6 Te at 3.07 Å [YTe₆ octahedron]", "Te": "6 Y at 3.07 Å"}, "lowest_mixture_of_other_formulas": [{"formula": "Y5Te6", "space_group": "C2/m", "share_of_atoms": 0.688, "formation_energy_eV_per_atom": -1.663, "structure_is_from": "Alexandria"}, {"formula": "Y3Te2", "space_group": "Pnma", "share_of_atoms": 0.312, "formation_energy_eV_per_atom": -1.281, "structure_is_from": "Alexandria"}], "energy_above_that_mixture_meV_per_atom": 0}, "measured": ["Measured at an unlisted temperature: a = 6.095 Å (Wyckoff, Crystal Structures, volume 1, 1963; COD 9008769). The relaxed volume is 2.1% larger.", "The measured bulk modulus is 67 GPa, by high-pressure x-ray diffraction, on a powder (Vaitheeswaran et al., Physical Review B, 2011).", "Measured: band gap 0 eV (a metal, no gap).", "Measured: volume 28.30 Å³/atom (diffraction).", "Measured: volume 28.57 Å³/atom (diffraction)."], "notes_on_the_results": {"notes": ["Through its 6 Te, Y shares edges with 12 Y, and corners with 6 Y (Y–Te–Y 180°).", "The crystal lies 35 meV per atom above another structure of this formula, one built by analogy with a form of ScTe, in space group P6_3/mmc. That structure has a formation energy of −1.578 eV per atom and 29.0 Å³ per atom, and is listed with 8 atoms in its primitive cell. On its own mesh of k-points, that structure's gap is zero in r²SCAN+rVV10.", "The relaxed crystal is itself among the listed phases, one from the Materials Project, and the Materials Project or the COD lists a sample in its space group.", "No lower state came from starting with parallel spins."]}, "run_times": {"relaxation_and_ground_state": ["r²SCAN+rVV10 single point, 4 runs (2 atoms): from 4 s (1,024 k-points, light settings) to 6 s (1,024 k-points, spin-polarised, light settings) on 4 vCPUs, summing to 20 s.", "r²SCAN+rVV10 relaxation, 2 runs (2 atoms): 8 s (12×12×12 k-mesh, 4 steps) and 9 s (15×15×15 k-mesh, 3 steps) on 4 vCPUs (Intel Xeon).", "r²SCAN+rVV10 single point with band energies (2 atoms, 9×9×9 k-mesh, bands at 132 k-points): 4 s on 4 vCPUs (AMD EPYC).", "r²SCAN+rVV10 single point with density of states (2 atoms, 13×13×13 k-mesh): 10 s on 4 vCPUs (Intel Xeon).", "r²SCAN+rVV10+SOC single point with density of states (2 atoms, 13×13×13 k-mesh): 17 s on 4 vCPUs (Intel Xeon).", "Together these used 4.5 vCPU-minutes."]}}